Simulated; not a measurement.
{"title": "A matched pair for the selective deposition of HfO₂: Hf(NMe₂)₄, with PhPO₃H₂ as the inhibitor, on W(110) and on HfO₂", "precursor": "Hf(NMe₂)₄ [tetrakis(dimethylamido)hafnium]", "inhibitor": "PhPO₃H₂ [phenylphosphonic acid]", "series": ["Selective deposition: Hf(NMe₂)₄ [tetrakis(dimethylamido)hafnium], after each inhibitor, on two surfaces. The first is bare W(110), and the second is amorphous HfO₂ with 6.7 OH per nm²"], "method": "Plane-wave PAW DFT, on periodic slabs. Learned potentials quenched any glass and proposed the poses and paths, and r²SCAN+rVV10 refined the lowest, so it gives the structures, bond lengths and charges. The other functionals' energies are single points on those structures, with hybrids only where the slab has a gap. A lower pose or path may exist, and only a few sorts of first reaction were searched. On a layer those were up to three sorts at what is left of the surface, and one attack on the inhibitor.", "known_errors": "Such calculations failed our test of whether they predict a measured selectivity. A kinetic rule, which we fixed beforehand, turned their energies into a call of growth on one surface, on the other, or with no selectivity. It was right for 22 of 50 published cases (44%), where always saying “no selectivity” is right for 25. Of the 25 selective cases it got 6 and had 3 backwards, and it called 9 of the other 25 selective. Where all the functionals agreed it was right for 19 of 38. On 24 further cases it got 11, as does that same guess. This tests the slabs, the energies and that rule together, and says nothing of any one energy's accuracy. The simpler comparisons of rates that are given here weren't tested themselves, and neither they nor the methods' agreement should be read as a forecast of whether or where a film grows. Each surface is one small, ideal patch, which is taken to stay as it is. A rate is that of the most reactive site that was found, however scarce, so a face with few such sites can seem as reactive as one with many. Steps, grain boundaries, dirt, later reactions, the precursor's decomposition in the gas and the growth of nuclei are left out, so a ratio of first steps' rates isn't a film's selectivity. This method's transition states missed our check against measurements: r²SCAN+rVV10 put 18 of 19, mostly of small molecules on silicon and metals, lower against the gas than experiments do, and was off by 0.38 eV on average (76% of their mean size, or 3.7 decades in a rate at 250 °C), and rev-vdW-DF2 by 0.30 eV (59%). A second check judged r²SCAN+rVV10's mean errors by pass marks that we fixed beforehand. Its measurements are mostly of small molecules, and its desorptions mostly of weakly bound ones, near 200 K. The 55 free-energy barriers to desorption from metals were 22% off, mostly too high, which passes, but is no better than guessing one value for all (rev-vdW-DF2 was 30% off, mostly too low, and misses). Without Au and Ag r²SCAN+rVV10's error is 32%, which would miss. The 31 on bare oxides and graphite were 18% off, which passes (rev-vdW-DF2 was 29% off, and misses). The 20 prefactors of desorption were 1.5 decades off, mostly too high, which only just passes, but is no better than guessing one value for all. The 16 free-energy barriers to a first reaction on metals were 26% off, mostly too low, which misses (rev-vdW-DF2 was 26% off, mostly too low, and misses). The 14 free-energy barriers to a layer's decomposition on metals were 51% off, mostly too high, which misses, and is no better than guessing one value for all (rev-vdW-DF2 was 50% off, and misses). The worst was four times too high, in a perfect layer that left its fragments no free site, and 3 more layers gave no value. The 10 chances that a precursor reacts at a collision were 4.2 decades off, too high in 8, which misses, and is no better than guessing one value for all (rev-vdW-DF2 was 4.0 decades off, too high in 8, and misses). About half of those references are our estimates from the dose that saturates a face, whereas the calculation is for its best site. The 12 chances that H₂ or CH₄ reacts at a collision with a metal were 1.6 decades off, too high in 12, which passes (rev-vdW-DF2 was 1.0 decades off, too high in 10, and passes). The 43 full layers' densities were 27% off, which misses. On metals the outcome was right for 42 of 43 molecules that react on heating, and 18 of 27 that leave whole, which misses. Another 5 of its slowest cases hadn't ended. No rate was checked for a precursor of Mo, Ru or Hf, on a native oxide, or for any precursor on a layer.", "definitions": "Energies are electronic ones, in eV, with no zero-point term. A binding energy, a top and a reaction energy count from the surface and the molecule apart, and are negative where they lie lower. A reaction's top is its highest saddle, or what stands in for one, and its products may lie higher still. Its barrier is that top above the whole molecule's bound state, as it's given. No barrier was searched between that state and the gas or a path's start, so the desorption barrier is taken as the binding's size. A reaction's values are those of the site where its path was followed, and its product may lie lower at another. A table of the fastest reaction's rates takes each method's own fastest at each temperature. But on a layer each reaction's way in from the gas was followed too, and gives the top where it's the harder step. A layer's loss counts from the intact layer, with any co-reactant apart. It's that of one of the better-held molecules, so a weaker one may go sooner, and the last ones later. A method that has no value for it is given r²SCAN+rVV10's in the fates. Those and the uptakes are a freshly dosed layer's, before any co-reactant. A star marks what is bound to the surface, and ·H a molecule or ligand that has taken up a hydrogen.", "rates": {"about": "Rates are by transition-state theory, from each named method's energies on r²SCAN+rVV10's structures, with a value for each temperature. The spread is the range of the methods' logarithms. rev-vdW-DF2 and optB88-vdW are close kin, so their agreement shows little. Gases are ideal, with their translation, rigid rotation, symmetry number and spin. Calculated vibrations are r²SCAN+rVV10's harmonic ones, of the whole molecule and of the surface's light atoms that it engages. A small imaginary one counts as real, and any under 50 cm⁻¹ is raised to that. Estimated vibrations come from a rule of ours, which turns a gas's rigid motions into soft vibrations and is fitted to calculated ones, so their prefactors are only typical ones. On 919 calculated states, most of them outside that fit, it misses the free energy's thermal part by 12% on average (about 13-fold in a rate at 280 °C), and by far more with bulky ligands, so it's shifted to match a like calculated state where there is one. For a bulky precursor that is bonded or reacting on an insulator's layer, that shift instead comes from fits of ours to how tightly its structure is held, made on about 4,000 calculated states. With each face left out in turn, they miss those states' thermal part by 5% on average (about threefold in a rate at 250 °C). They're less sure in the most crowded states, and at a top that is no saddle. On a conductor's layer the same fits are used, and are less sure, since they were made on insulators. They're corrected there by half of their mean miss on the clean face, for that precursor or else for others. Every site is taken to cover 0.2 nm², to match the calculated one, to ignore its neighbours and to trap each molecule that strikes it while it's empty. Desorption follows from that by detailed balance. “At once” marks a constant over kT/h, about 10¹³ s⁻¹, where this theory fails and no spread is given. A reaction's rate is how fast an unreacted site is converted for good, if that were its only reaction. A product can fall back until its by-product leaves, or until a further step uses it up, which is assumed to take a second. Only the time that a site spends unreacted is counted, so a rate can exceed that step's. A reaction with no barrier, whose product lies below the bound molecule, is taken straight from the gas, with no wait as that molecule, so its rate is an upper limit. A layer's group that leaves as a molecule counts as lost only once it's in the gas. An H atom that splits off an arriving molecule on a metal is assumed not to return. The rate includes the wait for a molecule, so it can't exceed the collisions, and methods that all reach that limit may still differ on the barrier. Tunnelling, other conformers and a weakly bound molecule's free gliding are left out, so the spread isn't the whole error. These are single steps on an ideal face, and not rates of growth.", "celsius": [150, 250, 350], "pressures_Pa": {"precursor": 10, "inhibitor": 100}}, "surfaces": {"W(110)": {"is": "bare W(110)", "work_function_eV": {"r²SCAN+rVV10": 4.99}}, "HfO₂": {"is": "amorphous HfO₂ with 6.7 OH per nm²", "note": "This is one patch of 1.2 nm² of one glass, whose sites differ from each other and from other patches'.", "slab's_band_edges_from_the_vacuum_eV": {"r²SCAN+rVV10": {"highest_filled": -5.69, "lowest_empty": -1.4}, "HSE06-D3(BJ)": {"highest_filled": -6.39, "lowest_empty": -1.07}}}}, "precursor_on_the_clean_surfaces": {"W(110)": {"cell": "1.13 nm², 64 atoms before the gas, 3×3 k-points and 510 eV", "whole_molecule": {"held_by": "3 bonds between its Hf and the face's W and 3 bonds between its N and the face's W", "shortest_distances_Å": {"its Hf to the face's W": 2.97, "its N to the face's W": 2.3}, "its_most_stretched_bond": "Hf–N, by 7%", "bader_charge_of_the_bound_molecule_e": -0.37, "binding_energy_eV": {"r²SCAN+rVV10": -4.02, "rev-vdW-DF2": -3.41, "optB88-vdW": -3.36, "spread": "0.66 eV (16%)"}, "vibrations": "calculated", "desorption": {"log10_rate_constant_per_second": {"r²SCAN+rVV10": [-23.7, -14.6, -8.5], "rev-vdW-DF2": [-16.6, -8.8, -3.6], "optB88-vdW": [-15.9, -8.3, -3.2], "spread": [7.8, 6.3, 5.3]}}}, "fastest_reaction_by_r²SCAN+rVV10_at_250_C": {"equation": "Hf(NMe₂)₄ → C₈H₂₃HfN₄* + H*, by C–H scission", "sort": "scission of one of its C–H bonds", "lengths_at_its_top_Å": {"C–H, parting": 1.48}, "bader_charge_of_the_gas's_atoms_at_its_end_e": -1.24, "reaction_energy_eV": {"r²SCAN+rVV10": -4.89, "rev-vdW-DF2": -4.13, "optB88-vdW": -3.96, "spread": "0.93 eV (19%)"}, "vibrations": "calculated"}, "other_reactions": [{"equation": "Hf(NMe₂)₄ → Hf(NMe₂)₃* + NMe₂*", "doubts": ["Some of these results are doubtful; see the notes after them."], "r²SCAN+rVV10": {"reaction_energy_eV": -4.24}, "notes_on_the_results": {"doubts": ["At 250 °C its product mostly falls back.", "One of its bonds parts where no saddle was located, so its saddle is that of another stage."]}}]}, "HfO₂": {"cell": "1.19 nm², 105 atoms before the gas, 1×1 k-points and 540 eV", "doubts": ["Some of these results are doubtful; see the notes after them."], "whole_molecule": {"held_by": "1 bond between its Hf and the face's O, 1 bond between its N and the face's Hf and 1 hydrogen bond between its N and the face's H", "shortest_distances_Å": {"its Hf to the face's O": 2.13, "its N to the face's Hf": 2.33, "its N to the face's H": 1.88}, "its_most_stretched_bond": "Hf–N, by 11%", "bader_charge_of_the_bound_molecule_e": 0.07, "binding_energy_eV": {"r²SCAN+rVV10": -2.19, "rev-vdW-DF2": -1.83, "optB88-vdW": -2.14, "HSE06-D3(BJ)": -2.18, "ωB97M-V": -2.24, "spread": "0.41 eV (19%)"}, "vibrations": "calculated", "desorption": {"log10_rate_constant_per_second": {"r²SCAN+rVV10": [-2.5, 2.2, 5.5], "rev-vdW-DF2": [1.7, 5.7, 8.3], "optB88-vdW": [-1.9, 2.7, 5.9], "HSE06-D3(BJ)": [-2.4, 2.3, 5.5], "ωB97M-V": [-3.2, 1.7, 5.0], "spread": [4.9, 4.0, 3.3]}}}, "fastest_reaction_by_r²SCAN+rVV10_at_250_C": {"equation": "O–H* + Hf(NMe₂)₄ → O–Hf(NMe₂)₃* + HNMe₂", "doubts": ["Some of these results are doubtful; see the notes after them."], "sort": "exchange of its NMe₂ with the face's O–H", "lengths_at_its_top_Å": {"O–H, parting": 1.1, "H–N, forming": 1.5, "Hf–O, forming": 2.56}, "desorption_barrier_of_the_by_product_eV": {"r²SCAN+rVV10": 1.08, "rev-vdW-DF2": 0.94, "optB88-vdW": 1.08, "HSE06-D3(BJ)": 0.92, "ωB97M-V": 1.17, "spread": "0.25 eV (23%)"}, "vibrations": "calculated and estimated", "notes_on_the_results": {"doubts": ["Another proposed path, which might be lower, came to nothing in DFT."]}}, "other_reactions": [{"equation": "Hf(NMe₂)₄ → HfC₈H₂₄N₄(H)*, with what it took from the face in brackets", "no_result": "DFT followed it, but its top, its product or its rate was unsound, so its values are left out. As calculated it wasn't clearly faster than those that are given, though it might be."}, {"equation": "Hf(NMe₂)₄ → Hf(NMe₂)₃* + NMe₂*", "no_result": "DFT followed it, but its top, its product or its rate was unsound, so its values are left out. As calculated it wasn't clearly faster than those that are given, though it might be."}], "notes_on_the_results": {"doubts": ["The face has rearranged under the bound molecule, in that 1 of its Hf–O bonds parted. The binding includes that, and no barrier to it was searched for."]}}}, "inhibitor_on_the_clean_surfaces": {"W(110)": {"cell": "1.13 nm², 64 atoms before the gas, 3×3 k-points and 540 eV", "whole_molecule": {"held_by": "10 bonds between its C and the face's W and 1 bond between its O and the face's W", "shortest_distances_Å": {"its C to the face's W": 2.17, "its O to the face's W": 2.11}, "its_most_stretched_bond": "C–C, by 7%", "bader_charge_of_the_bound_molecule_e": -1.47, "binding_energy_eV": {"r²SCAN+rVV10": -4.45, "rev-vdW-DF2": -3.86, "optB88-vdW": -3.56, "spread": "0.89 eV (20%)"}, "vibrations": "calculated", "desorption": {"log10_prefactor_per_second_at_250_C": 20.4, "log10_rate_constant_per_second": {"r²SCAN+rVV10": [-33.6, -23.3, -16.3], "rev-vdW-DF2": [-26.6, -17.6, -11.5], "optB88-vdW": [-23.0, -14.7, -9.1], "spread": [10.6, 8.6, 7.2]}}}, "fastest_reaction_by_r²SCAN+rVV10_at_250_C": {"equation": "PhPO₃H₂ → C₆H₆O₃P* + H*, by O–H scission", "doubts": ["Some of these results are doubtful; see the notes after them."], "sort": "scission of its O–H bond", "lengths_at_its_top_Å": {"O–H, parting": 1.16}, "bader_charge_of_the_gas's_atoms_at_its_end_e": -2.5, "reaction_energy_eV": {"r²SCAN+rVV10": -6.34, "rev-vdW-DF2": -5.6, "optB88-vdW": -5.31, "spread": "1.03 eV (16%)"}, "vibrations": "calculated", "notes_on_the_results": {"doubts": ["Its reaction energy is that of a lower form of the product, to which no way was calculated."]}}, "other_reactions": [{"equation": "PhPO₃H₂ → C₆H₆O₃P* + H*, by C–H scission", "r²SCAN+rVV10": {"reaction_energy_eV": -4.58}}]}, "HfO₂": {"cell": "1.19 nm², 105 atoms before the gas, 1×1 k-points and 540 eV", "whole_molecule": {"held_by": "1 bond between its O and the face's Hf and 2 hydrogen bonds between its H and the face's O", "shortest_distances_Å": {"its O to the face's Hf": 2.17, "its H to the face's O": 1.48}, "its_most_stretched_bond": "O–H, by 8%", "bader_charge_of_the_bound_molecule_e": -0.05, "binding_energy_eV": {"r²SCAN+rVV10": -2.12, "rev-vdW-DF2": -1.86, "optB88-vdW": -2.07, "HSE06-D3(BJ)": -2.25, "ωB97M-V": -2.06, "spread": "0.39 eV (18%)"}, "vibrations": "calculated", "desorption": {"log10_prefactor_per_second_at_250_C": 20.1, "log10_rate_constant_per_second": {"r²SCAN+rVV10": [-4.7, 0.0, 3.2], "rev-vdW-DF2": [-1.6, 2.6, 5.4], "optB88-vdW": [-4.2, 0.5, 3.6], "HSE06-D3(BJ)": [-6.2, -1.2, 2.2], "ωB97M-V": [-4.0, 0.6, 3.8], "spread": [4.6, 3.8, 3.2]}}}, "fastest_reaction_by_r²SCAN+rVV10_at_250_C": {"equation": "OH* + PhPO₃H₂ → C₆H₆O₃P* + H₂O, with further changes of bonds (one of its paths)", "sort": "condensation of its O–H with the face's O–H group", "lengths_at_its_top_Å": {"O–H, parting": 1.25, "H–O, forming": 1.16, "Hf–O, forming": 2.12}, "desorption_barrier_of_the_by_product_eV": "The products lie under 0.1 eV higher apart than where the path ended, which may be a strained state.", "vibrations": "calculated and estimated", "log10_prefactor_per_second_at_250_C": 12.4, "notes_on_the_results": {"doubts": ["Bonds other than its own changed too, and the energies include that."]}}, "other_reactions": [{"equation": "PhPO₃H₂ → C₆H₆O₃P* + H*, by O–H scission", "r²SCAN+rVV10": {"reaction_energy_eV": -2.56}, "notes_on_the_results": {"doubts": ["No barrier was found."]}}, {"equation": "OH* + PhPO₃H₂ → C₆H₆O₃P* + H₂O (one of its paths)", "notes_on_the_results": {"doubts": ["No barrier was found."]}}]}}, "inhibitor_layers": {"W(110)": {"form": "a layer of PC₆H₆O₃ from PhPO₃H₂, held by C–W and O–W bonds (PhPO₃H₂ → PC₆H₆O₃* + ½ H₂)", "molecules_in_the_cell": 3, "molecules_per_nm2": 2.0, "height_Å": 4.6, "bonds_to_the_face": {"O–W": {"for_each_molecule": 2.0, "mean_Å": 2.12}, "P–W": {"for_each_molecule": 1.0, "mean_Å": 3.07}, "C–W": {"for_each_molecule": 9.7, "mean_Å": 2.43}}, "share_of_the_face_hidden_from_above": 0.9, "widest_opening_from_above_Å": 2.0, "widest_opening_with_one_missing_Å": 6.1}, "HfO₂": {"doubts": ["Some of these results are doubtful; see the notes after them."], "height_Å": 5.3, "bonds_to_the_face": {"O–Hf": {"for_each_molecule": 2.2, "mean_Å": 2.16}}, "hydrogen_bonds": {"the face's O–H to its O": {"for_each_molecule": 1.0, "mean_Å": 2.02}}, "share_of_the_face_hidden_from_above": 0.89, "widest_opening_from_above_Å": 1.7, "widest_opening_with_one_missing_Å": 2.7, "face's_protons_left_in_the_cell": {"O–H": 6}, "loss_by_heat": {"equation": "C₆H₆O₃P* + H* → C₆H₆ + HO₃P*", "doubts": ["Some of these results are doubtful; see the notes after them."], "reaction_energy_with_the_by_product_in_the_gas_eV": {"r²SCAN+rVV10": 2.76, "rev-vdW-DF2": 2.37, "optB88-vdW": 2.52, "HSE06-D3(BJ)": 3.06, "ωB97M-V": 2.84, "spread": "0.69 eV (25%)"}, "vibrations": "calculated", "log10_rate_per_molecule_per_second": {"r²SCAN+rVV10": [-16.8, -11.1, -7.2], "rev-vdW-DF2": [-14.1, -8.9, -5.3], "optB88-vdW": [-13.5, -8.4, -5.0], "HSE06-D3(BJ)": [-19.7, -13.4, -9.2], "ωB97M-V": [-19.0, -12.9, -8.7], "spread": [6.2, 5.0, 4.2]}, "notes_on_the_results": {"doubts": ["The layer is crowded, in that its weakest molecule gains 1.1 eV less than a lone one in r²SCAN+rVV10. Any one molecule's loss can relieve that, so a fast loss may only thin the layer."]}}, "notes_on_the_results": {"doubts": ["A lone molecule's first product reacted further as DFT relaxed it, and the layer is of what it became. In a crowded layer that might not happen."]}}}, "precursor_on_a_full_layer": {"W(110)": {"cell": "1.48 nm², with 132 atoms in the slab and its layer, 2×2 k-points and a cutoff of 540 eV", "whole_molecule": {"held_by": "no bond or hydrogen bond, going by distances", "shortest_distances_Å": {"its H to an inhibitor's H": 1.88}, "height_of_its_Hf_above_the_undisturbed_layer's_highest_heavy_atom_Å": 2.1, "bader_charge_of_the_bound_molecule_e": 0.03, "binding_energy_eV": {"r²SCAN+rVV10": -1.03, "rev-vdW-DF2": -0.83, "optB88-vdW": -1.12, "spread": "0.29 eV (28%)"}, "vibrations": "estimated", "desorption": {"log10_prefactor_per_second_at_250_C": 19.1, "log10_rate_constant_per_second": {"r²SCAN+rVV10": [8.2, 10.3, 11.7], "rev-vdW-DF2": [10.5, 12.2, "at once"], "optB88-vdW": [7.1, 9.4, 10.9], "spread": [3.4, 2.8, null]}}}, "fastest_reaction_by_r²SCAN+rVV10_at_250_C": {"equation": "[C₆H₅O₃P]H* + Hf(NMe₂)₄ → [C₆H₅O₃P]Hf(NMe₂)₃* + HNMe₂, where the inhibitor's group is in square brackets, and the product has changes beyond this equation (1 more N–H bond formed with the surface's H)", "doubts": ["Some of these results are doubtful; see the notes after them."], "sort": "an attack at the inhibitor's own O–H", "reaction_energy_with_the_by_product_in_the_gas_eV": {"r²SCAN+rVV10": -3.22, "rev-vdW-DF2": -2.87, "optB88-vdW": -3.13, "spread": "0.35 eV (11%)"}, "vibrations": "estimated", "notes_on_the_results": {"doubts": ["No barrier was found on the path to its product, so its rate is an upper limit.", "That nothing hinders its way from the gas is the learned potential's finding alone.", "Other bonds changed too, or an inhibitor was pushed up, and the energies include that."]}}, "other_reactions": [{"equation": "Hf(NMe₂)₄ → C₈H₂₃HfN₄* + H*, by C–H scission, where the product has changes beyond this equation (1 N–H bond formed with the surface's H)", "doubts": ["Some of these results are doubtful; see the notes after them."], "notes_on_the_results": {"doubts": ["Its saddle wasn't followed down to the reactants and the products.", "Other bonds changed too, or an inhibitor was pushed up, and the energies include that."]}}, {"doubts": ["Its top is a structure with a sum of its reacting bonds' lengths held where, in DFT's own scan along that, the force on its spring changed sign.", "Some of these results are doubtful; see the notes after them."], "r²SCAN+rVV10": {"reaction_energy_eV": -0.65}, "notes_on_the_results": {"doubts": ["Its top is a constrained structure, and no saddle.", "Other bonds changed too, or an inhibitor was pushed up, and the energies include that."]}}, {"equation": "Hf(NMe₂)₄ → its products* (H–N formed)", "doubts": ["Some of these results are doubtful; see the notes after them."], "r²SCAN+rVV10": {"reaction_energy_eV": -1.5}, "notes_on_the_results": {"doubts": ["No barrier was found.", "At 250 °C its product mostly falls back.", "That nothing hinders its way from the gas is the learned potential's finding alone.", "Its product has a HfC₈H₂₅N₄ with no bond to the face or the layer. Whether that would stay wasn't calculated.", "Other bonds changed too, or an inhibitor was pushed up, and the energies include that."]}}]}, "HfO₂": {"cell": "1.19 nm², with 161 atoms in the slab and its layer, 1×1 k-points and a cutoff of 540 eV", "not_searched": ["The clean face's reaction Hf(NMe₂)₄ → Hf(NMe₂)₃* + NMe₂* wasn't searched here."], "whole_molecule": {"held_by": "no bond or hydrogen bond, going by distances", "shortest_distances_Å": {"its Hf to an inhibitor's H": 2.94}, "height_of_its_Hf_above_the_undisturbed_layer's_highest_heavy_atom_Å": 0.7, "bader_charge_of_the_bound_molecule_e": 0.02, "binding_energy_eV": {"r²SCAN+rVV10": -1.02, "rev-vdW-DF2": -0.83, "optB88-vdW": -1.29, "HSE06-D3(BJ)": -1.06, "ωB97M-V": -1.18, "spread": "0.46 eV (45%)"}, "vibrations": "estimated", "desorption": {"log10_prefactor_per_second_at_250_C": 19.1, "log10_rate_constant_per_second": {"r²SCAN+rVV10": [8.3, 10.4, 11.8], "rev-vdW-DF2": [10.5, 12.2, "at once"], "optB88-vdW": [5.0, 7.7, 9.6], "HSE06-D3(BJ)": [7.8, 10.0, 11.4], "ωB97M-V": [6.4, 8.9, 10.5], "spread": [5.5, 4.5, null]}}}, "other_reactions": [{"equation": "O–H* + Hf(NMe₂)₄ → O–Hf(NMe₂)₃* + HNMe₂", "doubts": ["Some of these results are doubtful; see the notes after them."], "r²SCAN+rVV10": {"reaction_energy_with_the_by_product_in_the_gas_eV": 0.39}, "notes_on_the_results": {"doubts": ["The search drew one of the face's own O atoms 2.0 Å up in the products, and the energies include that. No barrier to that was calculated.", "Other bonds changed too, or an inhibitor was pushed up, and the energies include that."]}}, {"equation": "Hf(NMe₂)₄ → HfC₈H₂₄N₄(H)*, with what it took from the face in brackets", "r²SCAN+rVV10": {"reaction_energy_eV": -0.49}, "notes_on_the_results": {"doubts": ["At 250 °C its product mostly falls back."]}}]}}, "precursor_on_a_layer_with_one_molecule_missing": {"W(110)": {"cell": "1.48 nm², with 116 atoms in the slab and its layer, 2×2 k-points and a cutoff of 540 eV", "not_searched": ["No further reaction was searched, since in the learned potential the precursor reacts freely with the face itself."], "whole_molecule": {"held_by": "bonding of its N to the face's W, bonding of its Hf to the face's W and bonding of its C to the face's W", "shortest_distances_Å": {"its Hf to the face's W": 3.29, "its N to the face's W": 2.25}, "height_of_its_Hf_above_the_undisturbed_layer's_highest_heavy_atom_Å": -1.2, "bader_charge_of_the_bound_molecule_e": -0.13, "binding_energy_eV": {"r²SCAN+rVV10": -2.6, "rev-vdW-DF2": -1.98, "optB88-vdW": -2.09, "spread": "0.62 eV (24%)"}, "vibrations": "estimated", "desorption": {"log10_prefactor_per_second_at_250_C": 25.3, "log10_rate_constant_per_second": {"r²SCAN+rVV10": [-5.3, 0.6, 4.5], "rev-vdW-DF2": [2.0, 6.5, 9.5], "optB88-vdW": [0.8, 5.5, 8.7], "spread": [7.3, 5.9, 5.0]}}}, "fastest_reaction_by_r²SCAN+rVV10_at_250_C": {"equation": "Hf(NMe₂)₄ → C₈H₂₃HfN₄* + H*, by C–H scission", "sort": "scission of one of its C–H bonds", "lengths_at_its_top_Å": {"C–H, parting": 1.49}, "reaction_energy_eV": {"r²SCAN+rVV10": -2.95, "rev-vdW-DF2": -2.29, "optB88-vdW": -2.35, "spread": "0.66 eV (22%)"}, "vibrations": "estimated", "log10_prefactor_per_second_at_250_C": 13.3}, "other_reactions": [{"equation": "Hf(NMe₂)₄ → its products* (H–N formed)", "doubts": ["Some of these results are doubtful; see the notes after them."], "r²SCAN+rVV10": {"reaction_energy_eV": -1.99}, "notes_on_the_results": {"doubts": ["No barrier was found.", "At 250 °C its product mostly falls back.", "That nothing hinders its way from the gas is the learned potential's finding alone.", "Its product has a HfC₈H₂₅N₄ with no bond to the face or the layer. Whether that would stay wasn't calculated.", "Other bonds changed too, or an inhibitor was pushed up, and the energies include that."]}}]}, "HfO₂": {"cell": "1.19 nm², with 147 atoms in the slab and its layer, 1×1 k-points and a cutoff of 540 eV", "not_searched": ["The clean face's reaction Hf(NMe₂)₄ → Hf(NMe₂)₃* + NMe₂* wasn't searched here."], "whole_molecule": {"held_by": "no bond or hydrogen bond, going by distances", "shortest_distances_Å": {"its Hf to an inhibitor's H": 2.96}, "height_of_its_Hf_above_the_undisturbed_layer's_highest_heavy_atom_Å": 0.0, "bader_charge_of_the_bound_molecule_e": 0.01, "binding_energy_eV": {"r²SCAN+rVV10": -1.03, "rev-vdW-DF2": -0.85, "optB88-vdW": -1.31, "HSE06-D3(BJ)": -1.12, "ωB97M-V": -1.17, "spread": "0.46 eV (45%)"}, "vibrations": "estimated", "desorption": {"log10_prefactor_per_second_at_250_C": 19.1, "log10_rate_constant_per_second": {"r²SCAN+rVV10": [9.4, 11.3, 12.5], "rev-vdW-DF2": [11.6, "at once", "at once"], "optB88-vdW": [6.1, 8.6, 10.3], "HSE06-D3(BJ)": [8.4, 10.5, 11.8], "ωB97M-V": [7.8, 10.0, 11.4], "spread": [5.5, null, null]}}}, "fastest_reaction_by_r²SCAN+rVV10_at_250_C": {"equation": "[C₆H₅O₃P]H* + Hf(NMe₂)₄ → [C₆H₅O₃P]Hf(NMe₂)₃* + HNMe₂, where the inhibitor's group is in square brackets", "doubts": ["Some of these results are doubtful; see the notes after them."], "sort": "an attack at the inhibitor's own O–H", "reaction_energy_with_the_by_product_in_the_gas_eV": {"r²SCAN+rVV10": -1.91, "rev-vdW-DF2": -1.65, "optB88-vdW": -2.04, "HSE06-D3(BJ)": -1.99, "ωB97M-V": -2.16, "spread": "0.51 eV (27%)"}, "desorption_barrier_of_the_by_product_eV": {"r²SCAN+rVV10": 0.19, "rev-vdW-DF2": 0.0, "optB88-vdW": 0.17, "HSE06-D3(BJ)": 0.06, "ωB97M-V": 0.3, "spread": "0.30 eV (158%)"}, "vibrations": "estimated", "notes_on_the_results": {"doubts": ["No barrier was found on the path to its product, so its rate is an upper limit.", "That nothing hinders its way from the gas is the learned potential's finding alone.", "The search met a form of the layer that lies 0.15 eV below the one that it was given, and its energies count from that.", "Other bonds changed too, or an inhibitor was pushed up, and the energies include that."]}}, "other_reactions": [{"equation": "O–H* + Hf(NMe₂)₄ → O–Hf(NMe₂)₃* + HNMe₂", "doubts": ["Some of these results are doubtful; see the notes after them."], "r²SCAN+rVV10": {"reaction_energy_with_the_by_product_in_the_gas_eV": -2.5}, "notes_on_the_results": {"doubts": ["Other bonds changed too, or an inhibitor was pushed up, and the energies include that."]}}]}}, "comparison": {"about": "These are calculated steps on ideal slabs, and no forecast of whether or where a film grows, even where the methods agree. A rule that we built on such steps called 22 of 50 published cases of selective deposition rightly (44%), where always saying “no selectivity” gets 25. What follows comes from the same states as the rates above. The precursor's uptake is how often an empty site gains it for at least a second. Where the bound molecule stays that long, every collision is assumed to count, less any that a calculated saddle before that state turns back. Otherwise it's the collisions times the chance of its likeliest reaction that leaves its central atom there. It has a range where a product can fall back or carry that atom off, or where the whole molecule, if it ignored its neighbours, would fill most sites but leaves within a second, as the further step that uses that state up takes a second or no time. Where r²SCAN+rVV10 has a by-product leave within that second, its calculated exit is the further step, and gives no range. By our own criterion the inhibitor stays where a lone molecule takes the layer's form within 100 s at 100 Pa, and then can't return to the gas within a second. A form that loses an H to a metal, or an acidic one to a bare metallic nitride's N or a metal's adsorbed O (whose hop to the metal is assumed), stays instead unless it's over 0.2 eV uphill in free energy, with that H adsorbed or gone as H₂ at 0.1 Pa, and always where we lack the H's energy. The layer is then taken to be complete, unless heat removes one of its molecules, or takes one over the top of a scission on a metal (other than a β hydrogen's), within a second, which may only thin it, and the precursor then has no rate. Nor has it where a form that wouldn't last crosses such a top, or loses one of two fragments other than H, sooner than it returns to the gas. Otherwise, where no form stays the surface is taken to be clean, though a few molecules may still break there, and where only another form does, whose layer wasn't calculated, the precursor has no rate. A layer is full by our own cut-off on what a further molecule gains, and a missing molecule's site is as it was before the inhibitor came. Further bonds, cross-links and reactions of a molecule's leftover ligands are left out, and only a few sorts of loss were searched. A form that has given off a by-product is assumed not to return, though on a hydroxylated oxide it might, by taking a neighbouring OH's proton.", "the_inhibitor's_fate": {"W(110)": {"note": "These leave out its decomposition, which has no calculated rate.", "r²SCAN+rVV10": ["stays unless it decomposes", "stays unless it decomposes", "stays unless it decomposes"], "rev-vdW-DF2": ["stays unless it decomposes", "stays unless it decomposes", "stays unless it decomposes"], "optB88-vdW": ["stays unless it decomposes", "stays unless it decomposes", "stays unless it decomposes"]}, "HfO₂": {"r²SCAN+rVV10": ["stays as fragments", "stays as fragments", "stays as fragments"], "rev-vdW-DF2": ["stays as fragments", "stays as fragments", "stays as fragments"], "optB88-vdW": ["stays as fragments", "stays as fragments", "stays as fragments"], "HSE06-D3(BJ)": ["stays as fragments", "stays as fragments", "stays as fragments"], "ωB97M-V": ["stays as fragments", "stays as fragments", "stays as fragments"]}}, "log10_of_the_precursor's_uptake_on_W(110)_over_that_on_HfO₂": {"without the inhibitor": {"r²SCAN+rVV10": [0.0, 0.0, 0.0], "rev-vdW-DF2": [0.0, 0.0, 0.2], "optB88-vdW": [0.0, 0.0, 0.0], "spread": [0.0, 0.0, 0.2]}}, "at_250_C": {"the inhibitor": "By r²SCAN+rVV10, on W(110) the inhibitor stays unless it decomposes, and on HfO₂ it stays as fragments. On W(110) one more molecule would still lower the free energy, by about 1.0 eV, so a real layer is probably denser, and may block better. On W(110) no rate is given for the layer's loss by heat or H₂O. On HfO₂ the layer is of what a lone molecule went on to become (PhPO₃H₂ + OH* → PC₆H₅O₃* + H* + H₂O) after condensation of its O–H with the face's O–H group, which might not happen in a crowd. On HfO₂ no rate is given for the layer's loss by H₂O. The film's own surface is like HfO₂, so in this model further doses of the inhibitor would fare on the film as they do there.", "without the inhibitor": "By r²SCAN+rVV10, on W(110) the precursor binds by 4.0 eV and stays, and is assumed to be taken up at every collision, which is an upper limit, as any barrier on its way in is left out. On HfO₂ the precursor is taken up by reacting (O–H* + Hf(NMe₂)₄ → O–Hf(NMe₂)₃* + HNMe₂), at about 10^4 s⁻¹. Its calculated uptake is within tenfold on the two by all 3 methods. It's over 1 s⁻¹ on both by all 3 methods."}}, "run_times": {"about": "Measured hours of all the calculations that this pair draws on, most of which other records share. A card is a GPU.", "programs": ["dft", "dft", "PET-MAD-S 1.6.0", "simple-dftd3 1.7"], "r²SCAN+rVV10": {"core_hours": 1497.44}, "rev-vdW-DF2": {"core_hours": 154.71}, "optB88-vdW": {"core_hours": 173.46}, "HSE06-D3(BJ)": {"core_hours": 231.18, "card_hours": 0.07}, "ωB97M-V": {"core_hours": 602.48, "card_hours": 0.16}, "searches, and other runs": {"core_hours": 683.45, "card_hours": 0.34}}}